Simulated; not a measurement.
{"formula": "V2RuIr", "space_group": "P2_1/m", "property": "orbital make-up of the electronic states", "method": {"name": "r²SCAN, with Löwdin's projections of the states", "program": "our DFT code", "known_error": "In our tests on 61 crystals, our DFT code and VASP agreed within 0.05 eV on a centre and 1 point on a share nine times in ten, but another choice of orbitals often changes a share by 10 to 60% of itself, and typically moves a centre by 0.1 eV, or by 0.3 for an early metal's d and 0.7 for a metal's p."}, "notes": ["Our DFT code projects the states on free atoms' orbitals, made orthogonal by Löwdin's method, and our own script averages over energy, so counts and shares are approximate.", "A shell's centre is the mean energy of the middle 80% of its filled states, over all its element's atoms, and its marks are the means around their 10% and 90% points. Its count includes its share of the bonds, so a formally empty shell has one too.", "Energies are from the Fermi level, and states are counted down to −12 eV, or −17 for V 3d. A shell may have gaps between its marks, so its centre is a mean and needn't be a level. Weight in a distant band can pull a mark far out, and the centre too.", "Densities of states are of both spins, and are converged to about 5%, except beside narrow peaks and in dips. Those at the Fermi level are averaged over about 0.1 eV, so beside a steep edge they take in its tail.", "The rest of the states lies in shells that aren't named, such as most elements' outer s, or in no orbital, as between the atoms. Most metals' empty p shells aren't projected on, so their neighbours' counts and shares take in part of that weight.", "These states are calculated without spin–orbit coupling, which would split Ir 5d.", "The remaining notes are on the crystal's structure and ground state.", "r²SCAN can give a metal moments that are too large, or that the real one lacks, and can choose the wrong order."], "caution": "The crystal's structure or ground state is in some doubt; see the notes after the results.", "structure": {"cell": {"a": 5.171, "b": 4.105, "c": 5.18, "beta": 98.83}, "sites": [["V", "2e", 0.0929, 0.25, 0.4034], ["V", "2e", 0.6484, 0.25, 0.8288], ["Ru", "2e", 0.6005, 0.25, 0.3459], ["Ir", "2e", 0.1575, 0.25, 0.9088]], "relaxed_in": "r²SCAN", "starting_structure": "a calculated one from the Alexandria database"}, "values": {"filled_shells": {"V 3d": {"electrons_per_atom": 3.8, "centre_eV": -2.35, "lower_mark_eV": -5.0, "upper_mark_eV": -0.4}, "Ru 4d": {"electrons_per_atom": 7.3, "centre_eV": -3.01, "lower_mark_eV": -5.0, "upper_mark_eV": -1.0}, "Ir 5d": {"electrons_per_atom": 7.9, "centre_eV": -3.66, "lower_mark_eV": -5.4, "upper_mark_eV": -1.3}}, "states_at_the_fermi_level_per_eV_per_atom": 0.59, "mean_states_per_eV_per_atom_in_ranges_from_the_fermi_level": {"−1.5 to 0 eV": 0.93, "−0.3 to 0 eV": 0.71, "0 to 0.3 eV": 0.54, "0 to 1.5 eV": 1.18}, "shares_at_the_fermi_level_percent": {"V 3d": 65, "Ru 4d": 13, "Ir 5d": 11, "the rest": 12}, "states_at_the_fermi_level_per_eV_per_atom_of_its_element": {"V 3d": 0.77, "Ru 4d": 0.3, "Ir 5d": 0.25}}, "ground_state": {"method": "r²SCAN", "program": "our DFT code", "energy_above_hull_meV_per_atom": 19, "magnetic_order": "ferromagnetic", "kind_of_order_is_decided_in_this_method": false}, "notes_on_the_results": {"notes": ["Within 1.5 eV of the Fermi level the density of states, per eV and atom and averaged over about 0.1 eV, is highest (1.87) at the upper end of that range. Within 1.5 eV of the Fermi level it is lowest (0.36) at +0.40 eV.", "The remaining notes are on the crystal's structure and ground state.", "The magnetic order is undecided, since the lowest states are too close to rank with confidence."]}, "run_times": {"this_property": ["Our DFT code, r²SCAN single point with density of states (8 atoms, 441 k-points, 2,704-point k-mesh for the density of states, spin-polarised): 69 s on 16 vCPUs (AMD EPYC)."]}}